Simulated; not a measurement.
{"formula": "LiSn2SeS3", "space_group": "R-3m", "property": "relaxed structure and formation energy", "method": {"name": "r²SCAN", "program": "dft", "known_error": "On compounds other than oxides and halides in our tests, it missed measured formation enthalpies by 0.06 eV per atom and volumes by 1.6% on average. Its competing phases and elements may have used any of our builds. Put on one zero, their energies agreed within 0.13 meV per atom in nine of ten, but about one magnetic run in fifty ended in another state."}, "notes": ["A learned potential took the relaxation's first steps, and DFT finished it. No distortion of lower symmetry was looked for, except any that an order of spins or orbitals brings, so the crystal may be unstable against one.", "The values with spin–orbit coupling rest on a further run, with no atom moved. All the others leave it out.", "The hull is built from a list of measured and predicted phases of these elements, in the same method. Most of those were relaxed by a learned potential and then loosely by DFT, which in a few left the potential's cell as it was.", "The states at the Fermi level are averaged over about 0.1 eV.", "A label such as Sn1 counts that element's sites, in the structure's order.", "The formation energy is relative to bcc Li, grey Sn, trigonal Se and orthorhombic S₈.", "Our list of phases has no other structure of this formula, so none was compared."], "values": {"formation_energy_eV_per_atom": -0.672, "energy_above_hull_meV_per_atom": 48, "cohesive_energy_eV_per_atom": 3.46, "band_gap_eV": 0.0, "states_at_fermi_level_per_eV_per_atom": 0.35, "unenhanced_sommerfeld_coefficient_mJ_per_K2_per_mol_of_atoms": 0.83, "density_g_per_cm3": 4.26, "volume_Å3_per_atom": 23.38, "magnetic_order": "none", "formation_energy_with_spin_orbit_eV_per_atom": -0.666, "band_gap_with_spin_orbit_eV": 0.0, "states_at_fermi_level_with_spin_orbit_per_eV_per_atom": 0.35, "dimensions_of_bonding": 3, "is_polar": false, "nearest_neighbours_Å": {"Li–S": 2.4, "Sn–S": 2.59, "Li–Se": 2.73}, "neighbours": {"Li": "3 S at 2.40 Å and 1 Se at 2.73 Å [LiS₃Se tetrahedron, angles 106 to 113°]", "Sn1": "6 S at 2.77 Å [SnS₆ octahedron, angles 83 to 97°]", "Sn2": "4 S at 2.59 Å and 2 Se at 2.74 Å [SnS₄Se₂ octahedron]", "Se": "1 Li at 2.73 Å and 3 Sn at 2.74 Å", "S": "1 Li at 2.40 Å and 3 Sn (2 at 2.59 and 1 at 2.77 Å)"}, "shortest_distances_of_other_pairs_Å": {"Sn–Sn": 3.83}, "lowest_mixture_of_other_formulas": [{"formula": "Li2SnS3", "space_group": "Cc", "share_of_atoms": 0.429, "formation_energy_eV_per_atom": -1.052, "structure_is_by_analogy": true}, {"formula": "SnS2", "space_group": "P-3m1", "share_of_atoms": 0.321, "formation_energy_eV_per_atom": -0.492, "structure_is_from": "the Materials Project"}, {"formula": "SnSe", "space_group": "Pnma", "share_of_atoms": 0.143, "formation_energy_eV_per_atom": -0.455, "structure_is_from": "the Materials Project"}, {"formula": "SnSe2", "space_group": "P-3m1", "share_of_atoms": 0.107, "formation_energy_eV_per_atom": -0.426, "structure_is_from": "the Materials Project"}], "energy_above_that_mixture_meV_per_atom": 48}, "structure": {"cell": {"a": 7.66, "c": 19.32}, "sites": [["Li", "6c", 0, 0, 0.3918], ["Sn", "3a", 0, 0, 0], ["Sn", "9d", 0.5, 0, 0.5], ["Se", "6c", 0, 0, 0.2505], ["S", "18h", 0.1595, 0.8405, 0.0928]], "relaxed_in": "r²SCAN", "before_relaxation": {"source": "a calculated one from the Alexandria database", "space_group": "R-3m", "cell": {"a": 7.742, "c": 19.19}, "sites": [["Li", "6c", 0, 0, 0.3907], ["Sn", "3a", 0, 0, 0], ["Sn", "9d", 0.5, 0, 0.5], ["Se", "6c", 0, 0, 0.2517], ["S", "18h", 0.1591, 0.8409, 0.0903]]}}, "notes_on_the_results": {"notes": ["Through its 1 Se and 3 S, Li shares corners with 12 Sn. Through its 6 S, Sn1 shares edges with 6 Sn, and corners with 6 Li. Through its 2 Se and 4 S, Sn2 shares edges with 6 Sn, and corners with 6 Li.", "The Li₂SnS₃ in the mixture lies 8 meV per atom below a measured form, which is in space group C2/c (COD 4002128).", "No moments survive from a start with parallel spins."]}, "run_times": {"relaxation_and_ground_state": ["The learned potential PET-MAD, first guess at the structure, which DFT may not use (14 atoms): 13 s on 4 vCPUs (Intel Xeon).", "r²SCAN single point, 3 runs (14 atoms): from 14 s (5×5×5 k-mesh, light settings) to 23 s (5×5×5 k-mesh, spin-polarised, light settings) on 4 vCPUs (Intel Xeon), summing to 54 s.", "r²SCAN single point (14 atoms, 7×7×7 k-mesh): 7 s on 16 vCPUs (Intel Xeon).", "r²SCAN relaxation (14 atoms, 5×5×5 k-mesh, 7 steps): 15 s on 16 vCPUs (Intel Xeon).", "r²SCAN single point with band energies (14 atoms, 5×5×5 k-mesh, bands at 101 k-points): 15 s on 16 vCPUs (Intel Xeon).", "r²SCAN single point with density of states (14 atoms, 4×4×4 k-mesh, 8×8×8 k-mesh for the density of states): 15 s on 16 vCPUs (Intel Xeon).", "r²SCAN+SOC single point with density of states (14 atoms, 4×4×4 k-mesh, 8×8×8 k-mesh for the density of states): 27 s on 16 vCPUs (Intel Xeon).", "Together these used 26 vCPU-minutes."]}}